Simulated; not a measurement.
{"formula": "In4GaSn2", "space_group": "R-3m", "property": "optical response and colour of a metal", "method": {"name": "r²SCAN", "program": "dft", "known_error": "In our tests on 21 metals, its reflectance near 633 nm missed the measured one by 4 percentage points in the median, but by 19 to 28 in copper, TiN and AuAl₂, and in an earlier test by 38 in VN."}, "notes": ["The spectrum is that of independent particles, without local fields or spin–orbit coupling. The free electrons' damping isn't calculated, but taken as 0.1 eV. The transitions between bands are smeared by 0.1 eV, and their lifetimes, which would smooth peaks and dips, are left out.", "A reflectance is a flat surface's at normal incidence, and the colour is that of its mirror reflection in daylight. They and ε are means over polarisations. The film is free-standing and has that mean ε, and the sunlight is AM1.5G. The sphere is far smaller than the wavelength, and a value for a range is a mean over photon energy. The dip is the lowest clear local minimum from 390 to 750 nm, and its place is only rough.", "The lowest plasmon is taken as the first energy at which ε₁ rises through zero with an ε₂ under 2, or under 5 if that zero is sharp. The strongest peak of energy loss can lie far higher. Over 8 eV ε₁ often grazes zero, so the plasmon can be many eV wide, and another zero could have counted. Its energy hasn't been tested against measurement.", "The remaining notes are on the crystal's structure and ground state.", "r²SCAN puts grey tin, the reference for Sn, about 0.1 eV per atom too far below white tin, the metal (against the real difference in Mehl et al., arXiv:2010.07168). So a metal's formation energy can be about 0.1 eV too high for each Sn atom, as our fit to measured intermetallics also finds, with a wide scatter. That changes its energy above the hull only where elemental Sn is a competing phase."], "caution": "The crystal's structure or ground state is in some doubt; see the notes after the results.", "structure": {"cell": {"a": 4.55, "c": 31.953}, "sites": [["In", "6c", 0, 0, 0.1394], ["In", "6c", 0, 0, 0.374], ["Ga", "3a", 0, 0, 0], ["Sn", "6c", 0, 0, 0.2403]], "relaxed_in": "r²SCAN", "starting_structure": "a calculated one from the Alexandria database"}, "values": {"unscreened_plasma_energy_of_free_electrons_eV": 6.97, "least_unscreened_plasma_energy_over_polarisations_eV": 6.46, "polarisation_of_plasmon_and_onset": "along c", "lowest_plasmon_eV": 11.92, "interband_onset_eV": null, "reflectance_percent": {"450 nm": 80, "550 nm": 75, "633 nm": 80, "650 nm": 81}, "permittivity_at_633_nm": {"ε1": -26, "ε2": 21}, "dip_in_reflectance": {"wavelength_nm": 540, "reflectance_percent": 75}, "interband_ε2": {"0.5 eV": 160, "0.75 eV": 90, "1 eV": 60, "1.25 eV": 42, "1.5 eV": 33, "2 eV": 19, "3 eV": 8.9, "5 eV": 2.2}, "plasmonic_quality_−ε1/ε2_at_633_nm": 1.3, "colour_CIELAB": {"L*": 90, "a*": 3, "b*": -2, "C*": 3}, "sunlight_absorbed_by_an_opaque_piece_percent": 18, "daylight_through_a_10_nm_film_percent": 16, "width_of_hyperbolic_range_eV": 0.0, "absorption_of_a_small_sphere_in_water_um2_per_um3": {"400 to 700 nm": 7.7, "700 to 1350 nm": 1.9}, "mean_interband_ε2_from_800_to_2500_nm": 69}, "ground_state": {"method": "r²SCAN", "program": "dft", "energy_above_hull_meV_per_atom": 86, "magnetic_order": "none"}, "notes_on_the_results": {"notes": ["The free electrons' plasma energy is 6.97 eV (6.5 across c and 7.9 along c). The plasmon is given for light polarised along c, where the crystal conducts best. With the transitions between bands, the lowest plasmon lies at 11.92 eV, where that polarisation's ε₁ rises through zero and ε₂, with the free electrons' part, is 0.20.", "For light polarised along c, the ε₂ of the transitions between bands is already over 1 at 0.3 eV, the lowest energy that is looked at, so no onset is given. A clear window, in which it stays under 1 just above the plasmon, is looked for only where the plasmon lies under 5 eV.", "At 633 nm, depending on the polarisation, it reflects 77% across c and 87% along c, a contrast of 10 points.", "The absorption of a small sphere of it in water has no strong, clear peak between 0.5 and 5 eV, but rises to 106 μm² per μm³ by 5 eV. The sphere's plasmon needs ε₁ near −3.5 and a small ε₂.", "The remaining notes are on the crystal's structure and ground state.", "The crystal's relaxation moved far from the starting structure."]}, "run_times": {"this_property": ["r²SCAN single point with independent-particle optics (7 atoms, 392 k-points, 101 bands, k·p interpolation between the k-points): 93 s on 4 vCPUs (AMD EPYC)."]}}